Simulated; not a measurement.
{"material": "amorphous Nb₅₈Zr₁₈Te₂₄ oxide", "nominal_atomic_percent": {"Nb": 17.63, "O": 69.6, "Te": 7.29, "Zr": 5.47}, "how_its_cells_were_made": "The learned potential PET-MAD-S 1.6 cooled 6 melts of about 102 atoms (starting temperature 3300 to 3600 K) at 73 to 80 K/ps, with its pressure corrected to DFT's, to 45% of their starting temperature, and then to 300 K in a few ps. VASP, in r²SCAN+rVV10 without spin, then relaxed each glass's atoms and volume at 0 K. Springs kept the hot anions from pairing. So fast a quench leaves more disorder than a real glass has, and the composition may really crystallise or unmix.", "cell": "Number 1 of 6. One cell's values scatter about the glass's.", "atoms_in_the_cell": {"Nb": 18, "O": 71, "Te": 7, "Zr": 6}, "structure": {"method": "A learned potential's quench, last relaxed in r²SCAN+rVV10 by our DFT code.", "cubic_cell_side_angstrom": 11.337, "positions_angstrom": {"Nb": [[1.75, 10.38, 9.4], [9.37, 2.91, 1.3], [6.46, 1.55, 1.98], [1.59, 3.51, 1.03], [9.83, 4.9, 9.48], [3.09, 6.51, 7.51], [4.55, 6.29, 1.1], [2.65, 1.48, 4.79], [4.95, 7.13, 4.63], [6.01, 1.82, 5.48], [3.12, 0.16, 1.36], [3.64, 4.29, 9.62], [4.6, 0.98, 8.49], [11.07, 0.01, 2.88], [8.71, 11.33, 6.47], [7.89, 1.0, 9.82], [7.84, 6.69, 0.98], [0.1, 1.77, 9.14]], "O": [[6.52, 6.18, 4.41], [6.44, 5.6, 1.85], [1.23, 9.61, 7.52], [0.5, 7.27, 3.75], [0.69, 2.24, 10.74], [9.66, 8.75, 9.22], [7.88, 1.62, 6.11], [1.37, 6.9, 7.17], [1.87, 4.54, 10.7], [2.71, 1.97, 1.03], [3.21, 4.5, 7.83], [5.08, 0.8, 1.01], [3.96, 8.16, 7.62], [11.13, 3.76, 1.78], [6.53, 3.53, 5.05], [2.48, 4.58, 2.07], [5.79, 3.19, 2.39], [9.62, 1.43, 9.64], [7.48, 2.74, 9.01], [3.23, 0.65, 3.23], [10.44, 0.82, 7.25], [8.75, 7.95, 4.82], [9.86, 9.99, 2.48], [4.1, 2.45, 5.17], [9.09, 7.26, 2.32], [7.73, 1.88, 0.41], [10.08, 6.75, 6.8], [6.58, 8.38, 2.46], [10.3, 0.35, 4.67], [8.14, 8.52, 0.26], [0.35, 4.63, 4.18], [3.64, 10.67, 8.39], [2.99, 8.46, 4.95], [1.2, 8.52, 9.78], [4.15, 6.79, 2.97], [8.86, 4.8, 1.94], [1.58, 0.82, 8.35], [0.87, 1.85, 3.56], [2.83, 10.76, 10.91], [7.15, 10.81, 2.15], [5.84, 7.34, 0.23], [4.37, 4.75, 0.1], [7.96, 11.19, 8.16], [0.11, 10.99, 9.95], [1.34, 2.6, 5.91], [0.24, 6.39, 1.0], [5.33, 0.17, 6.7], [5.88, 0.56, 9.68], [8.41, 5.12, 8.35], [1.28, 10.94, 1.8], [6.04, 0.98, 3.86], [3.7, 2.38, 9.5], [2.88, 11.31, 5.8], [5.53, 8.78, 5.35], [3.01, 7.24, 0.62], [10.25, 9.69, 6.58], [5.56, 4.7, 9.24], [8.66, 6.01, 10.86], [10.29, 1.27, 1.67], [4.25, 9.86, 1.9], [4.17, 6.06, 5.91], [3.11, 6.34, 9.44], [9.58, 3.68, 10.91], [8.23, 2.56, 2.85], [11.1, 6.31, 9.43], [5.42, 2.49, 7.45], [10.9, 3.57, 8.57], [0.82, 9.98, 4.18], [9.0, 5.2, 4.58], [8.44, 10.8, 10.84], [7.91, 10.39, 5.09]], "Te": [[11.18, 2.99, 4.83], [8.46, 6.47, 5.88], [6.67, 4.02, 7.91], [0.34, 10.95, 6.28], [1.83, 8.54, 3.43], [9.7, 9.42, 10.96], [5.98, 9.64, 1.1]], "Zr": [[4.12, 9.78, 6.44], [1.46, 6.71, 10.78], [10.71, 5.85, 2.7], [7.24, 4.44, 3.35], [11.11, 8.04, 7.92], [8.22, 9.24, 3.41]]}}, "density": {"method": "The volume that VASP's r²SCAN+rVV10 gave after the learned potential's quench.", "known_error": "It was 4% from the measured density (root mean square) in 45 oxide glasses and dense films.", "g_per_cm3": 4.84}, "thermal_conductivity": {"method": "Calculated by the harmonic theory of Allen and Feldman, in r²SCAN+rVV10 without spin, by our plane-wave PAW DFT code. That relaxed the cell's atoms again at its volume, to 0.003 eV/Å, and found its force constants by perturbation theory, at 500 eV and Γ. They were interpolated to 4×4×4 wavevectors, with the long-ranged forces of the Born charges. A mode's diffusivity sums its couplings to the others by the heat flux, and we gave that sum's delta function a Gaussian's standard deviation of 1 meV, which is four spacings of the lower half of the modes. The modes have Bose–Einstein statistics, and the structure is frozen at every temperature. Anharmonicity, the long free paths of sound waves, any electrons' heat and a film's interfaces are left out.", "known_error": "It usually reads low, and it failed its check on films. For about 55 bulk oxide glasses at room temperature, it gave a median 0.8 of the measured value, and 0.65 to 1.1 for eight in ten. About a quarter of those were measured as diffusivities, which we multiplied by our own heat capacities. For 19 oxide and nitride films the median was 0.8 too, but that range was 0.5 to 1.6, and it predicted the changes between one laboratory's films no better than assuming none. In–Zn and In–Ga–Zn oxides read 0.45 to 0.75, and no oxide of Hf or Zr could be checked. Other temperatures are nearly unchecked, and the cold values can be much lower still, as Si₃N₄'s was at 100 K.", "cautions": ["Some of these results are doubtful; see the notes after them."], "at_300_k_w_per_m_k": 0.794, "along_x_y_and_z_at_300_k_w_per_m_k": [0.785, 0.844, 0.754], "by_temperature_w_per_m_k": {"100 K": 0.413, "150 K": 0.56, "200 K": 0.664, "250 K": 0.739, "300 K": 0.794, "400 K": 0.865, "500 K": 0.907, "600 K": 0.932}, "notes_on_the_results": {"cautions": ["In this cell, some interpolated modes away from Γ are imaginary, and are left out."]}}, "dielectric_response": {"method": "Perturbation theory in r²SCAN+rVV10 by our DFT code, on a shifted 2×2×2 mesh, with the ions' part from the harmonic modes at Γ. One soft mode can dominate that part in a cell.", "known_error": "These weren't themselves checked against measurements. In 356 oxide cells both constants were a median 2% above those of a method in VASP, whose static constant erred by about 25% against measured oxides. That one was 1.6 to 1.8 times too high for five of nine films with much La or Zr, and only 0.4 to 0.6 of the four highest measured constants, those of Nb₂O₅, SrTa₂O₆, LaLuO₃ and a bismuth borate.", "electronic_dielectric_constant": 4.65, "static_dielectric_constant": 37.2, "mean_born_charges_e": {"Nb": 6.24, "O": -2.49, "Te": 4.27, "Zr": 5.8}}, "run_times": ["r²SCAN+rVV10 relaxation, perturbation theory with a field and Allen–Feldman sums in our DFT code (102 atoms): 662 s on 16 vCPUs (AMD EPYC)."]}